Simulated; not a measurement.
{"formula": "Y8Ge3AsS4", "space_group": "R-3m", "property": "orbital make-up of the electronic states", "method": {"name": "r²SCAN, with Löwdin's projections of the states", "program": "our DFT code", "known_error": "In our tests on 61 crystals, our DFT code and VASP agreed within 0.05 eV on a centre and 1 point on a share nine times in ten, but another choice of orbitals often changes a share by 10 to 60% of itself, and typically moves a centre by 0.1 eV, or by 0.3 for an early metal's d and 0.7 for a metal's p."}, "notes": ["Our DFT code projects the states on free atoms' orbitals, made orthogonal by Löwdin's method, and our own script averages over energy, so counts and shares are approximate.", "A shell's centre is the mean energy of the middle 80% of its filled states, over all its element's atoms, and its marks are the means around their 10% and 90% points. Its count includes its share of the bonds, so a formally empty shell has one too.", "Energies are from the Fermi level, and states are counted down to −17 eV. A shell may have gaps between its marks, so its centre is a mean and needn't be a level. Weight in a distant band can pull a mark far out, and the centre too.", "Densities of states are of both spins, and are converged to about 5%, except beside narrow peaks and in dips. Those at the Fermi level are averaged over about 0.1 eV, so beside a steep edge they take in its tail.", "The rest of the states lies in shells that aren't named, such as most elements' outer s, or in no orbital, as between the atoms. Most metals' empty p shells aren't projected on, so their neighbours' counts and shares take in part of that weight.", "The d shell of Y is wide enough to take in part of the neighbours' states, so its weight in the filled states and at the Fermi level can be too high."], "values": {"filled_shells": {"Y 4d": {"electrons_per_atom": 2.0, "centre_eV": null, "lower_mark_eV": null, "upper_mark_eV": -0.8}, "Ge 4s": {"electrons_per_atom": 1.3, "centre_eV": -8.16, "lower_mark_eV": -8.5, "upper_mark_eV": -7.1}, "Ge 4p": {"electrons_per_atom": 3.2, "centre_eV": -1.67, "lower_mark_eV": -3.1, "upper_mark_eV": -0.8}, "As 4s": {"electrons_per_atom": 1.5, "centre_eV": -11.06, "lower_mark_eV": -11.1, "upper_mark_eV": -10.6}, "As 4p": {"electrons_per_atom": 4.0, "centre_eV": -2.91, "lower_mark_eV": -3.9, "upper_mark_eV": -1.8}, "S 3p": {"electrons_per_atom": 4.7, "centre_eV": -4.75, "lower_mark_eV": -5.5, "upper_mark_eV": -3.7}}, "states_at_the_fermi_level_per_eV_per_atom": 0.16, "mean_states_per_eV_per_atom_in_ranges_from_the_fermi_level": {"−1.5 to 0 eV": 0.38, "−0.3 to 0 eV": 0.16, "0 to 0.3 eV": 0.19, "0 to 1.5 eV": 0.33}, "shares_at_the_fermi_level_percent": {"Y 4d": 74, "Ge 4p": 14, "S 3p": 6, "As 4p": 2, "the rest": 4}, "states_at_the_fermi_level_per_eV_per_atom_of_its_element": {"Y 4d": 0.24, "Ge 4s": 0.001, "Ge 4p": 0.12, "As 4s": 0.001, "As 4p": 0.047, "S 3p": 0.038}}, "structure": {"cell": {"a": 8.115, "c": 19.773}, "sites": [["Y", "6c", 0, 0, 0.2488], ["Y", "18h", 0.1653, 0.8347, 0.0849], ["Ge", "9d", 0.5, 0, 0.5], ["As", "3b", 0, 0, 0.5], ["S", "3a", 0, 0, 0], ["S", "9e", 0.5, 0, 0]], "relaxed_in": "r²SCAN", "starting_structure": "a calculated one from the Alexandria database"}, "ground_state": {"method": "r²SCAN", "program": "our DFT code", "energy_above_hull_meV_per_atom": 17, "magnetic_order": "none"}, "notes_on_the_results": {"notes": ["Part of Y 4d lies far down, among the s bands, which pull its lower mark down to −9.0 eV, and can pull its centre too, which comes out at −3.14 eV, so neither is given as a value.", "Within 1.5 eV of the Fermi level the density of states, per eV and atom and averaged over about 0.1 eV, is highest (0.97) at the lower end of that range. Within 1.5 eV of the Fermi level it is lowest (0.094) at −0.40 eV."]}, "run_times": {"this_property": ["Our DFT code, r²SCAN single point with density of states (16 atoms, 6×6×6 k-mesh, 10×10×10 k-mesh for the density of states): 43 s on 16 vCPUs (AMD EPYC)."]}}